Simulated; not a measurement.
{"formula": "Ga3AlN4", "space_group": "Pm", "property": "point defect", "of": {"defect": "Co on Ga's site", "site": ["Ga", "1b", 0.0001, 0.5, 0.4964]}, "method": {"name": "r²SCAN supercell at one k-point, searched from several starting structures in PBEsol, relaxed in VASP, given its energies by single points in our DFT code, corrected for its size, and set against HSE06's band edges", "program": "VASP 6.6.1 for the supercells' structures, with our DFT code for their energies, our DFT code for the band edges and the permittivity, and pydefect 0.10.1 for the correction", "known_error": "Twenty-nine levels of Ti to Cu, nearly all in tetrahedral semiconductors, were 0.2 eV from measured ones on average, but both in gaps of over 3.5 eV were 0.8 too high; formation energies were 0.5 eV off for Schottky and Frenkel pairs, nearly all in halides, and a like calculation of neutral oxygen vacancies was 0.8 eV off. All those tests but the oxygen vacancies' had VASP's energies for the supercells, and not our DFT code's. The cells weren't relaxed again in our DFT code, which would usually change the energies only slightly. A capture's relaxation and emission peak are more sensitive to that."}, "notes": ["Where Co has a partly filled d or f shell, its levels are less sure, since r²SCAN misplaces such a shell.", "N₂ is taken as no richer than at 1000 K and 1 bar, and all else is at 0 K.", "The remaining notes are on the crystal's structure and ground state.", "The gap in r²SCAN is typically 20 to 30% too narrow, by our tests."], "caution": "Some of these results are doubtful; see the notes after them.", "values": {"host_band_gap_eV": 3.72, "stable_charges": [2, 1, 0, -1], "transition_levels": [{"charges": "+2/+1", "above_valence_band_eV": 0.53, "below_conduction_band_eV": 3.19}, {"charges": "+1/0", "above_valence_band_eV": 0.89, "below_conduction_band_eV": 2.83}, {"charges": "0/-1", "above_valence_band_eV": 2.1, "below_conduction_band_eV": 1.62}], "formation_energy_with_fermi_level_at_valence_band_top_eV": {"+2": 1.08, "+1": 1.61, "0": 2.5, "-1": 4.6}, "formation_energy_with_fermi_level_in_mid_gap_eV": 2.5, "growth_for_these_energies": {"favours_the_defect": "most", "chemical_potentials_from_elements_at_0_K_eV": {"Co": -0.1, "Ga": -0.28}, "in_equilibrium_with": ["N₂ gas at 1000 K and 1 bar", "solid AlN from the Materials Project", "solid CoGa from the Materials Project"]}, "unpaired_electrons": {"+2": 0, "+1": 5, "0": 4, "-1": 3}, "capture_of_a_carrier": {"charge_before": -1, "captures": "hole", "zero_phonon_line_eV": 2.1, "relaxation_energy_eV": 0.43, "mean_phonon_energy_meV": 73, "huang_rhys_factor": null, "classical_barrier_to_nonradiative_capture_eV": null, "emission_peak_if_radiative_eV": 1.67, "emission_width_at_300_K_eV": 0.44}}, "structure": {"cell": {"a": 5.139, "b": 3.163, "c": 5.477, "beta": 90.04}, "sites": [["Ga", "1a", 0, 0, 0], ["Ga", "1a", 0.4994, 0, 0.6653], ["Ga", "1b", 0.0001, 0.5, 0.4964], ["Al", "1b", 0.4987, 0.5, 0.1642], ["N", "1a", 0.3819, 0, 0.0055], ["N", "1a", 0.879, 0, 0.6653], ["N", "1b", 0.3798, 0.5, 0.4909], ["N", "1b", 0.8675, 0.5, 0.1642]], "relaxed_in": "r²SCAN", "starting_structure": "a calculated one from the Materials Project"}, "ground_state": {"method": "r²SCAN", "program": "our DFT code", "energy_above_hull_meV_per_atom": 4, "magnetic_order": "none"}, "notes_on_the_results": {"notes": ["Charges from +2 to −2 were calculated, in a supercell of 64 atoms whose images lie 9.8 Å apart. There, at one mean-value k-point, away from Γ, VASP relaxed 25 defect structures with PBEsol, and then, with r²SCAN, the best at each charge that the defect held. A relaxation stops, often at its first step in the second functional, once it is predicted to gain under 4 meV more in the first or 8 meV in the second, and that gain is counted. One that runs out of steps may have up to 50 meV left. The size correction (after Kumagai and Oba) uses a static permittivity of 9.0 to 10.1 by axis. Of three sites it is on the one that is lowest at a charge of 0, by 0.03 and 0.04 eV in PBEsol. Its other charges were started only there, and on another site its levels may differ.", "Aligned by the mean electrostatic potential, HSE06's valence-band top lies 0.58 eV below r²SCAN's, and its conduction-band bottom 0.26 eV above r²SCAN's, whose gap is 2.88 eV with the supercell's settings. Unless it is said below, a deep level stays put while those edges move, so its depth changes by that edge's shift.", "The formation energies and levels are from single points in our DFT code with r²SCAN, at the same k-point, on the structures that VASP relaxed: the perfect cell's and the defect's at charges of +2, +1, 0, −1 and −2. The elements' energies are our DFT code's too, as the chemical potentials are. The structures, the spins, the orbitals that decide which states count and the relaxation that follows a capture are VASP's. So are r²SCAN's own gap and band edges above.", "At a charge of 0, with four unpaired electrons and 77% of the atoms' spin on one Co, it has 4 N at 1.94 Å, where Ga had 4 N at 1.94 Å. At a charge of −1, with three unpaired electrons and 89% of the atoms' spin on one Co, it has 4 N at 2.00 Å, where Ga had 4 N at 1.94 Å. At a charge of +1, with five unpaired electrons and 67% of the atoms' spin on one Co, it has 4 N at 1.90 Å, where Ga had 4 N at 1.94 Å. At a charge of +2, it has 4 N at 1.80 to 1.83 Å, where Ga had 4 N at 1.94 Å.", "These energies put the crystal 4 meV per atom above its competing phases of other formulas, which is within the functional's error, so it is taken as level with them, which narrows the chemical potentials' range or fixes them.", "At a charge of −1 the defect can capture a hole from the valence-band top, which frees 2.10 eV. The atoms then move, by 0.8 amu^½ Å in mass-weighted distance, and give 0.43 eV to phonons, so the emission peaks at 1.67 eV. Of that relaxation, 0.20 eV is the correction for the cell's size, mostly for the ions' polarisation beyond it. The motion and its forces are only those within the cell. By the forces that set off that motion, the phonons' mean energy is 73 meV. That makes the band 0.41 eV wide at half its height in the cold, and 0.44 eV at 300 K. The classical barrier to capture and the Huang–Rhys factor are too sensitive to the small forces that were left on the initial structure to be given. Any error in HSE06's gap passes into these energies. Stiff modes rule the phonons' mean energy, so a Huang–Rhys factor made from it would be a lower bound. This isn't the light of a transition within Co's own d or f shells, which wasn't calculated. In our tests in GaN, this method's emission peaks were 0.15 to 0.9 eV too low.", "With the Fermi level at the valence-band top, the formation energy is 9.54 eV at a charge of −2. By these runs that charge is never stable, and in a larger cell the defect may not keep it.", "The level (+2/+1) lies inside r²SCAN's own valence band, and would leave the gap if it moved with that edge to HSE06's. An electron that might trap itself beside it wasn't sought. Only the nearest neighbours are listed, so longer bonds may be left out. HSE06 often makes so wide a gap too narrow, by a few tenths of an eV or, in the widest, by over 2 eV, so levels may lie further from one edge or both than is given, and one just inside the true gap may be missed. The edges' error also passes into the formation energies of charged states, and of those with a shallow or localised carrier.", "The remaining notes are on the crystal's structure and ground state.", "An estimate puts this formula's other structure higher. It rests on a stored DFT result in our DFT code's r²SCAN."]}, "run_times": {"this_property": ["Our DFT code, r²SCAN single point, 7 runs: from 5 s (8 atoms, 90 k-points) to 67 s (64 atoms, 1 k-point, spin-polarised, charged cell) on 4 vCPUs, summing to 4.5 min.", "Our DFT code, HSE06 single point with band energies (8 atoms, 108 k-points, bands at 1 k-point): 26 s on 16 vCPUs (Intel Xeon).", "Our DFT code, r²SCAN single point with band energies (8 atoms, 216 k-points, bands at 4 k-points): 6 s on 4 vCPUs (AMD EPYC 9R45).", "Our DFT code, r²SCAN DFPT Γ-point phonons, permittivity and Born charges with their ground state (8 atoms, 168 k-points, further k-points of its own for the field's response): 50 s on 4 vCPUs (Intel Xeon Platinum 8488C).", "pydefect, finite-size charge corrections, 28 runs: 2 to 3 s each on 4 vCPUs, summing to 58 s.", "Its runs, timed or not, include those on the perfect crystal, and any on an element, but not those behind its hull of competing phases."]}}